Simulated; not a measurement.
{"formula": "FeRhCu2", "space_group": "I-4m2", "property": "magnetic ground state among collinear orders", "method": {"name": "r²SCAN", "program": "dft", "known_error": "On metals of V to Ni other than oxides and halides in our tests, it told rightly whether a magnet has a net moment or is an antiferromagnet in 82 of 96, made strong magnets' net moments 14% too large on average, and gave moments to 13 of 22 that have no magnetic order. Its competing phases and elements may have used any of our builds. Put on one zero, their energies agreed within 0.13 meV per atom in nine of ten, but about one magnetic run in fifty ended in another state."}, "notes": ["The moments are spins alone, and a site's is that within a sphere whose radius is about 0.4 of its atom's shortest bond.", "A label such as Cu1 counts that element's sites, in the structure's order.", "Moments that are too large can reverse the polarisation's sign, as they do in iron.", "r²SCAN puts the magnetic metals Cr, Fe and Co too low in energy beside many of their compounds, so one that has been made can seem unstable, most of all where that element is among its competing phases.", "In our tests r²SCAN made most magnetic metals' net moments too large, a few by over half. A weak moment can be several times too large, and even a large one may not be real."], "caution": "Some of these results are doubtful; see the notes after them.", "structure": {"cell": {"a": 3.737, "c": 7.09}, "sites": [["Fe", "2a", 0, 0, 0], ["Rh", "2c", 0, 0.5, 0.25], ["Cu", "2b", 0, 0, 0.5], ["Cu", "2d", 0, 0.5, 0.75]], "relaxed_in": "r²SCAN", "starting_structure": "a calculated one from the Alexandria database"}, "values": {"magnetic_order": "ferromagnetic", "kind_of_order_is_decided_in_this_method": true, "net_moment_μB_per_formula_unit": 3.93, "magnetisation_T": 0.93, "site_moments_μB": {"Fe": 3.28, "Rh": 0.62, "Cu1": 0.06, "Cu2": 0.11}, "spin_polarisation_at_fermi_level_percent": -39, "list_of_orders": [{"order": "parallel spins", "energy_meV_per_magnetic_atom": 0}, {"order": "spins opposed in none of the Fe–Fe pairs at 3.74 Å and half at 4.42 Å", "energy_meV_per_magnetic_atom": 47}, {"order": "spins opposed in none of the Fe–Fe pairs at 3.74 Å and all at 4.42 Å", "energy_meV_per_magnetic_atom": 50}, {"order": "spins opposed in half of the Fe–Fe pairs at 3.74 Å and 3/4 at 4.42 Å", "energy_meV_per_magnetic_atom": 87}, {"order": "spins opposed in all of the Fe–Fe pairs at 3.74 Å and half at 4.42 Å", "energy_meV_per_magnetic_atom": 153}]}, "ground_state": {"method": "r²SCAN", "program": "dft", "energy_above_hull_meV_per_atom": 89}, "notes_on_the_results": {"notes": ["By their coarse meshes of k-points, the list's energies can be several meV off.", "The polarisation is averaged over about 0.1 eV, and is negative since it favours the minority spin.", "This is the lowest state found from ten collinear starts. The list's distances and energies, per Fe, are from rougher runs with fewer k-points, on the structure relaxed from parallel spins. With the two compared states relaxed and with the full k-points, the best other state (spins opposed in none of the pairs at 3.74 Å and all at 4.42 Å) lies 42 meV per Fe higher. The list leaves out further states, from +97 up."]}}